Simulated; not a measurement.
{"formula": "IrBi4", "space_group": "I4_1/a", "property": "orbital make-up of the electronic states", "method": {"name": "r²SCAN+rVV10, with Löwdin's projections of the states", "program": "our DFT code", "known_error": "In our tests on 61 crystals, our DFT code and VASP agreed within 0.05 eV on a centre and 1 point on a share nine times in ten, but another choice of orbitals often changes a share by 10 to 60% of itself, and typically moves a centre by 0.1 eV, or by 0.3 for an early metal's d and 0.7 for a metal's p."}, "notes": ["Our DFT code projects the states on free atoms' orbitals, made orthogonal by Löwdin's method, and our own script averages over energy, so counts and shares are approximate.", "A shell's centre is the mean energy of the middle 80% of its filled states, over all its element's atoms, and its marks are the means around their 10% and 90% points. Its count includes its share of the bonds, so a formally empty shell has one too.", "Energies are from the Fermi level, and states are counted down to −12 eV, or −17 for Bi 6s and Bi 6p. A shell may have gaps between its marks, so its centre is a mean and needn't be a level. Weight in a distant band can pull a mark far out, and the centre too.", "Densities of states are of both spins, and are converged to about 5%, except beside narrow peaks and in dips. Those at the Fermi level are averaged over about 0.1 eV, so beside a steep edge they take in its tail.", "The rest of the states lies in shells that aren't named, such as most elements' outer s, or in no orbital, as between the atoms. Most metals' empty p shells aren't projected on, so their neighbours' counts and shares take in part of that weight.", "These states are calculated without spin–orbit coupling, which would split Bi 6p and Ir 5d."], "caution": "The crystal's structure or ground state is in some doubt; see the notes after the results.", "values": {"filled_shells": {"Ir 5d": {"electrons_per_atom": 8.2, "centre_eV": -2.66, "lower_mark_eV": -4.5, "upper_mark_eV": -1.0}, "Bi 6s": {"electrons_per_atom": 1.9, "centre_eV": -10.9, "lower_mark_eV": -12.7, "upper_mark_eV": -5.3}, "Bi 6p": {"electrons_per_atom": 3.0, "centre_eV": -3.11, "lower_mark_eV": -7.2, "upper_mark_eV": -0.7}}, "states_at_the_fermi_level_per_eV_per_atom": 0.37, "mean_states_per_eV_per_atom_in_ranges_from_the_fermi_level": {"−1.5 to 0 eV": 0.69, "−0.3 to 0 eV": 0.46, "0 to 0.3 eV": 0.45, "0 to 1.5 eV": 0.46}, "shares_at_the_fermi_level_percent": {"Bi 6p": 69, "Ir 5d": 18, "Bi 6s": 7, "the rest": 6}, "states_at_the_fermi_level_per_eV_per_atom_of_its_element": {"Ir 5d": 0.34, "Bi 6s": 0.033, "Bi 6p": 0.32}}, "structure": {"origin_choice": 2, "cell": {"a": 6.561, "c": 13.06}, "sites": [["Ir", "4a", 0, 0.25, 0.125], ["Bi", "16f", 0.1853, 0.0082, 0.2828]], "relaxed_in": "r²SCAN+rVV10", "starting_structure": "a calculated one from the Alexandria database"}, "ground_state": {"method": "r²SCAN+rVV10", "program": "our DFT code", "energy_above_hull_meV_per_atom": 124, "magnetic_order": "none"}, "notes_on_the_results": {"notes": ["Within 1.5 eV of the Fermi level the density of states, per eV and atom and averaged over about 0.1 eV, is highest (1.05) at −1.20 eV. Within 1.5 eV of the Fermi level it is lowest (0.36) at −0.05 eV.", "The remaining notes are on the crystal's structure and ground state.", "Another structure of this formula, a measured one (COD 4341380) in space group R-3m, lies 58 meV per atom below the crystal."]}, "run_times": {"this_property": ["Our DFT code, r²SCAN+rVV10 single point with density of states (10 atoms, 6×6×6 k-mesh, 11×11×11 k-mesh for the density of states): 56 s on 16 vCPUs (Intel Xeon)."]}}